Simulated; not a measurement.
{"formula": "Sb2XeF14", "space_group": "P-1", "property": "spin–orbit splittings at the band edges", "method": {"name": "r²SCAN with spin–orbit coupling", "program": "dft", "known_error": "In our tests on 11 semiconductors with no atom heavier than tellurium, r²SCAN's split-off energies were typically 5% under the measured ones (in Carrier and Wei, arXiv:cond-mat/0403409), while its gaps are usually too narrow, and its spin splittings have had only one test against measurement (Sakano et al., arXiv:1205.3005)."}, "notes": ["The bands, and so the gap, were made self-consistent with spin–orbit coupling, with no atom moved.", "The crystal has an inversion, which with time reversal keeps every level twofold, so no band's spins are split.", "Coordinates of k are in the reciprocal axes of the conventional cell.", "The remaining notes are on the crystal's structure and ground state.", "In a crystal of molecules, the gap in r²SCAN+rVV10 was typically 35 to 45% narrower than by G₀W₀ in our tests."], "structure": {"cell": {"a": 7.822, "b": 8.051, "c": 9.302, "alpha": 68.31, "beta": 87.85, "gamma": 65.14}, "sites": [["Sb", "2i", 0.0094, 0.1727, 0.2082], ["Sb", "2i", 0.3063, 0.1187, 0.7293], ["Xe", "2i", 0.3121, 0.5431, 0.2526], ["F", "2i", 0.0864, 0.2673, 0.801], ["F", "2i", 0.1317, 0.9721, 0.1319], ["F", "2i", 0.1585, 0.3056, 0.1223], ["F", "2i", 0.1595, 0.011, 0.4017], ["F", "2i", 0.1664, 0.6875, 0.9827], ["F", "2i", 0.1629, 0.9621, 0.7132], ["F", "2i", 0.1498, 0.6349, 0.7211], ["F", "2i", 0.1885, 0.2867, 0.5231], ["F", "2i", 0.2066, 0.6411, 0.4097], ["F", "2i", 0.3958, 0.9311, 0.9336], ["F", "2i", 0.4356, 0.2654, 0.7381], ["F", "2i", 0.4888, 0.3971, 0.1472], ["F", "2i", 0.5028, 0.9532, 0.6557], ["F", "2i", 0.4898, 0.6305, 0.5837]], "relaxed_in": "r²SCAN+rVV10", "starting_structure": "a measured one from the Crystallography Open Database"}, "values": {"r²SCAN_gap_without_the_coupling_eV": 3.12, "r²SCAN_gap_with_the_coupling_eV": 3.15, "valence_top_at": "zone-boundary point k = (0.5, 0, 0)", "conduction_bottom_at": "zone-boundary point k = (0.5, 0, −0.5)", "valence_spin_splitting_meV": 0, "valence_spin_splitting_coefficient_α_eV_Å": 0, "conduction_spin_splitting_meV": 0, "conduction_spin_splitting_coefficient_α_eV_Å": 0}, "ground_state": {"method": "r²SCAN+rVV10", "program": "dft", "energy_above_hull_meV_per_atom": 12, "magnetic_order": "none"}, "notes_on_the_results": {"notes": ["Without the coupling, neither edge is a threefold level that lies clear of the other bands, so no split-off energy is given.", "The remaining notes are on the crystal's structure and ground state.", "Its volume ends 9% smaller than in the measured structure from which it began. The calculation leaves out thermal and zero-point expansion."]}, "run_times": {"this_property": ["r²SCAN single point, 2 runs (34 atoms): 11 s (3×3×3 k-mesh) and 57 s (80 k-points) on 16 vCPUs (Intel Xeon).", "r²SCAN single point with band energies, 3 runs (34 atoms, 3×3×3 k-mesh): from 8 s (bands at 15 k-points) to 37 s (bands at 108 k-points) on 16 vCPUs, summing to 73 s.", "r²SCAN+SOC single point with band energies (34 atoms, 3×3×3 k-mesh, with a search for the band edges over many further k-points): 1.9 min on 16 vCPUs (Intel Xeon).", "Together these used 69 vCPU-minutes."]}}